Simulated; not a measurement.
{"formula": "Co6NiPt5", "space_group": "Immm", "property": "Bader charges", "method": {"name": "r²SCAN, with Bader's analysis of the density", "program": "our DFT code", "known_error": "In our tests on over 100 crystals, our DFT code's and VASP's mean charges of an element differed by 0.01 e in the median, and by about 0.3 e at most, in perchlorates, where our DFT code's match a calculation with all the electrons."}, "notes": ["Sites are numbered by element in the order of the structure's list, and are given only where an element's atoms differ by 0.05 e or more.", "A Bader charge is not an oxidation state: in a salt it's usually smaller, and in an alloy it also counts how the atoms share the space.", "Our own script averages the atoms' charges, and gives any maximum of the density on a bond between two like atoms of a non-metal or metalloid to those atoms.", "Electrons between the atoms, as in an electride, count as an atom's unless the density has a maximum there.", "The values leave out spin–orbit coupling.", "The remaining notes are on the crystal's structure and ground state.", "r²SCAN puts the magnetic metals Cr, Fe and Co too low in energy beside many of their compounds, so one that has been made can seem unstable, most of all where that element is among its competing phases.", "r²SCAN can give a metal moments that are too large, or that the real one lacks, and can choose the wrong order."], "values": {"mean_charges_e": {"Co": 0.51, "Ni": 0.1, "Pt": -0.63}, "charges_of_unlike_sites_e": {"Pt1": -0.57, "Pt2": -0.72, "Pt3": -0.57}, "mean_basin_volumes_Å3": {"Co": 10.1, "Ni": 10.8, "Pt": 16.8}}, "structure": {"cell": {"a": 3.714, "b": 7.465, "c": 11.208}, "sites": [["Co", "4g", 0, 0.247, 0], ["Co", "8l", 0, 0.2522, 0.3371], ["Ni", "2b", 0, 0.5, 0.5], ["Pt", "2c", 0.5, 0.5, 0], ["Pt", "4i", 0, 0, 0.1582], ["Pt", "4j", 0.5, 0, 0.3304]], "relaxed_in": "r²SCAN", "starting_structure": "a calculated one from the Alexandria database"}, "ground_state": {"method": "r²SCAN", "program": "our DFT code", "energy_above_hull_meV_per_atom": 19, "magnetic_order": "ferromagnetic"}, "run_times": {"this_property": ["Our DFT code, r²SCAN single point with Bader charges (12 atoms, 675 k-points, spin-polarised): 91 s on 16 vCPUs (AMD EPYC)."]}}